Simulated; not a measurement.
{"formula": "CsRb2CrF6", "space_group": "P-1", "property": "orbital make-up of the electronic states", "method": {"name": "r²SCAN+U (U = 1 eV on Cr), with Löwdin's projections of the states", "program": "our DFT code", "known_error": "In our tests on eleven compounds of Cr to Ni, VASP's U, which acts on other orbitals than our DFT code's, gave the d states 1 to 9 points more of the valence edge, in one made the lowest empty state another band's, and moved the d states' centre up by up to 0.4 eV and the anion's p down by up to 0.6 in the five where those were compared, while another choice of orbitals often changes a share by 10 to 60% of itself."}, "notes": ["Our DFT code projects the states on free atoms' orbitals, made orthogonal by Löwdin's method, and our own script averages over energy, so counts and shares are approximate.", "A shell's centre is the mean energy of the middle 80% of its filled states, over all its element's atoms, and its marks are the means around their 10% and 90% points. Its count includes its share of the bonds, so a formally empty shell has one too.", "What a shell has below the lowest energy that is counted, as in the 2s bands of N, O and F, is left out, so its count can be short.", "Energies are from the valence-band top, and states are counted down to −12 eV, or −17 for Cs 5p and Rb 4p. A shell may have gaps between its marks, so its centre is a mean and needn't be a level. Weight in a distant band can pull a mark far out, and the centre too.", "The U lowers the filled states of the shell that it acts on and raises the empty ones, so these figures depend on its size.", "The shares of the highest filled and the lowest empty state are means over any states that are degenerate with them. Those within 0.3 eV can differ, since a flatter band nearby can outweigh that state.", "The rest of the states lies in shells that aren't named, such as most elements' outer s, or in no orbital, as between the atoms. Most metals' empty p shells aren't projected on, so their neighbours' counts and shares take in part of that weight.", "The empty d shell of Cs isn't projected on, so the other atoms' shares take in part of that weight.", "These states are calculated without spin–orbit coupling, which would split Cs 5p and Rb 4p.", "The remaining notes are on the crystal's structure and ground state.", "In our tests on five chlorides and bromides, the gap in r²SCAN with a U was up to 1.5 eV too narrow. We have tested no fluoride, whose gap may be several eV too narrow.", "r²SCAN+U can choose the wrong magnetic order, or give one to a crystal that really has none."], "caution": "The crystal's structure or ground state is in some doubt; see the notes after the results.", "values": {"filled_shells": {"Cs 5p": {"electrons_per_atom": 5.9, "centre_eV": -6.97, "lower_mark_eV": -7.1, "upper_mark_eV": -5.3}, "Rb 4p": {"electrons_per_atom": 6.0, "centre_eV": -9.44, "lower_mark_eV": -9.5, "upper_mark_eV": -9.3}, "Cr 3d": {"electrons_per_atom": 3.9, "centre_eV": -1.92, "lower_mark_eV": -4.5, "upper_mark_eV": 0.0}, "F 2p": {"electrons_per_atom": 5.7, "centre_eV": -3.3, "lower_mark_eV": -4.5, "upper_mark_eV": -2.4}}, "shares_within_0.3_eV_of_the_valence_band_top_percent": {"Cr 3d": 69, "F 2p": 26, "the rest": 4}, "shares_within_0.3_eV_of_the_conduction_band_bottom_percent": {"Cr 3d": 73, "F 2p": 19, "the rest": 8}, "shares_of_the_highest_filled_state_percent": {"Cr 3d": 68, "F 2p": 28, "the rest": 4}, "shares_of_the_lowest_empty_state_percent": {"Cr 3d": 73, "F 2p": 17, "the rest": 10}, "other_spins_edge_below_the_valence_band_top_eV": 2.19, "other_spins_edge_above_the_conduction_band_bottom_eV": 0.62, "top_and_bottom_have_opposite_spins": false}, "structure": {"cell": {"a": 6.204, "b": 6.449, "c": 6.498, "alpha": 63.48, "beta": 62.9, "gamma": 62.19}, "sites": [["Cs", "1a", 0, 0, 0], ["Rb", "2i", 0.2467, 0.2593, 0.2716], ["Cr", "1h", 0.5, 0.5, 0.5], ["F", "2i", 0.2257, 0.366, 0.6572], ["F", "2i", 0.2696, 0.7893, 0.6016], ["F", "2i", 0.4121, 0.6505, 0.2052]], "relaxed_in": "r²SCAN+U (U = 1 eV on Cr)", "starting_structure": "a calculated one from the Alexandria database"}, "ground_state": {"method": "r²SCAN+U", "program": "our DFT code", "energy_above_hull_meV_per_atom": 36, "magnetic_order": "ferromagnetic", "kind_of_order_is_decided_in_this_method": false}, "notes_on_the_results": {"notes": ["The highest energy at which Cs 5p holds most of the states is −6.92 eV, and the next band begins 2.05 eV above that. The highest energy at which Rb 4p holds most of the states is −9.32 eV, and the next band begins 2.20 eV above that.", "The remaining notes are on the crystal's structure and ground state.", "The magnetic order is undecided, since the lowest states are too close to rank with confidence.", "The gap depends on the order: in r²SCAN+U and on the same k-points, another state, with opposed spins and no net moment, has a gap that is 0.09 eV wider."]}, "run_times": {"this_property": ["Our DFT code, r²SCAN+U single point with density of states (10 atoms, 5×5×5 k-mesh, 1,100-point k-mesh for the density of states, spin-polarised): 2.2 min on 16 vCPUs (Intel Xeon)."]}}